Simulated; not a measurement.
{"formula": "MgZnS2", "space_group": "Pmc2_1", "property": "point defect", "of": {"defect": "S vacancy", "site": ["S", "2a", 0, 0.1737, 0.3853]}, "method": {"name": "r²SCAN supercell at one k-point, searched from several starting structures in PBEsol, corrected for its size, and set against HSE06's band edges", "program": "VASP 6.6.1, with our DFT code for the band edges and the permittivity, and pydefect 0.10.1 for the correction", "known_error": "Seven anion vacancies' levels were 0.6 eV from measured ones on average; formation energies were 0.5 eV off for Schottky and Frenkel pairs, nearly all in halides, and a like calculation of neutral oxygen vacancies was 0.8 eV off."}, "notes": ["The remaining notes are on the crystal's structure and ground state.", "The gap in r²SCAN is typically 20 to 30% too narrow, by our tests."], "caution": "Some of these results are doubtful; see the notes after them.", "values": {"host_band_gap_eV": 3.88, "stable_charges": [2, 0, -1, -2], "transition_levels": [{"charges": "+2/0", "above_valence_band_eV": 2.2, "below_conduction_band_eV": 1.68}, {"charges": "0/-1", "above_valence_band_eV": 3.4, "below_conduction_band_eV": 0.49}, {"charges": "-1/-2", "above_valence_band_eV": 3.75, "below_conduction_band_eV": 0.14}], "formation_energy_with_fermi_level_at_valence_band_top_eV": {"+2": -1.88, "+1": 0.54, "0": 2.53, "-1": 5.92, "-2": 9.67}, "formation_energy_with_fermi_level_in_mid_gap_eV": 2.01, "growth_for_these_energies": {"favours_the_defect": "most", "chemical_potentials_from_elements_at_0_K_eV": {"S": -1.96}, "in_equilibrium_with": ["the phases into which the crystal would decompose, in its place", "elemental Zn", "solid ZnS from the Materials Project"]}, "opposite_growth": {"chemical_potentials_from_elements_at_0_K_eV": {"S": 0.0}, "in_equilibrium_with": ["the phases into which the crystal would decompose, in its place", "elemental S"], "adds_to_formation_energy_eV": 1.96}, "unpaired_electrons": {"+2": 0, "0": 0, "-1": 1, "-2": 0}, "capture_of_a_carrier": {"charge_before": 0, "captures": "hole", "zero_phonon_line_eV": 1.99, "relaxation_energy_eV": 1.23, "mean_phonon_energy_meV": 20, "huang_rhys_factor": 60.5, "classical_barrier_to_nonradiative_capture_eV": 0.12, "emission_peak_if_radiative_eV": 0.76, "emission_width_at_300_K_eV": 0.61}}, "structure": {"cell": {"a": 3.906, "b": 6.795, "c": 6.368}, "sites": [["Mg", "2a", 0, 0.1708, 0], ["Zn", "2b", 0.5, 0.336, 0.5], ["S", "2a", 0, 0.1737, 0.3853], ["S", "2b", 0.5, 0.3434, 0.8679]], "relaxed_in": "r²SCAN", "starting_structure": "a calculated one from the Alexandria database"}, "ground_state": {"method": "r²SCAN", "program": "our DFT code", "energy_above_hull_meV_per_atom": 26, "magnetic_order": "none"}, "notes_on_the_results": {"notes": ["Charges from +2 to −4 were calculated, in a supercell of 48 atoms whose images lie 10.1 Å apart. There, at one mean-value k-point, away from Γ, VASP relaxed 22 defect structures with PBEsol, and then, with r²SCAN, the best at each charge that the defect held. A relaxation stops, often at its first step in the second functional, once it is predicted to gain under 4 meV more in the first or 8 meV in the second, and that gain is counted. One that runs out of steps may have up to 50 meV left. The size correction (after Kumagai and Oba) uses a static permittivity of 7.1 to 7.6 by axis. Of two sites it is on the one that is lowest at a charge of +2, by 0.39 eV in PBEsol. Its other charges were started only there, and on another site its levels may differ.", "Aligned by the mean electrostatic potential, HSE06's valence-band top lies 0.45 eV below r²SCAN's, and its conduction-band bottom 0.13 eV above r²SCAN's, whose gap is 3.30 eV with the supercell's settings. Unless it is said below, a deep level stays put while those edges move, so its depth changes by that edge's shift.", "The level (+2/0) takes more than one electron at once (negative U), and there the charge +1 lies 0.22 eV higher.", "At a charge of +2, one Mg atom nearby moves 1.0 Å away from the site, and then has 4 S at 2.36 to 2.76 Å, while one other Mg atom moves 0.7 Å away from the site. At a charge of 0, its 2 nearest Zn (at first 2.36 Å away) move by 0.1 to 0.5 Å inwards, and its 2 nearest Mg (at first 2.45 Å away) move about 0.25 Å inwards. At a charge of −1, with one unpaired electron and 55% of the atoms' spin on two Zn, its 2 nearest Zn (at first 2.36 Å away) move about 0.4 Å inwards, and its 2 nearest Mg (at first 2.45 Å away) move about 0.45 Å inwards. At a charge of −2, its 2 nearest Zn (at first 2.36 Å away) move about 0.45 Å inwards, and its 2 nearest Mg (at first 2.45 Å away) move about 0.55 Å inwards.", "These energies put the crystal 26 meV per atom above its competing phases of other formulas, which is within the functional's error, so it is taken as level with them, which narrows the chemical potentials' range or fixes them.", "At a charge of 0 the defect can capture a hole from the valence-band top, which frees 1.99 eV. The atoms then move, by 9.1 amu^½ Å in mass-weighted distance, and give 1.23 eV to phonons, so the emission peaks at 0.76 eV. Of that relaxation, 0.15 eV is the correction for the cell's size, mostly for the ions' polarisation beyond it. The motion and its forces are only those within the cell. By the forces that set off that motion, the phonons' mean energy is 20 meV, and so the Huang–Rhys factor is 60. That makes the band 0.37 eV wide at half its height in the cold, and 0.61 eV at 300 K. The two states' parabolas cross 0.12 eV up, which is the classical barrier to capture without light. Any error in HSE06's gap passes into these energies. This capture is at the level (+1/0), 1.99 eV above the valence-band top and 1.90 eV below the conduction-band bottom. That isn't among the levels above, since the state at a charge of +1 misses being stable by 0.22 eV where it comes nearest. In that state, with one unpaired electron and 42% of the atoms' spin on two Mg, one Zn and one S, its 2 nearest Zn (at first 2.36 Å away) move about 0.45 Å outwards, and its 2 nearest Mg (at first 2.45 Å away) move about 0.05 Å inwards. Stiff modes rule the phonons' mean energy, so the Huang–Rhys factor is a lower bound. In our tests in GaN, this method's emission peaks were 0.15 to 0.9 eV too low.", "That near the conduction-band bottom, and at so high a charge, (−1/−2) may not lie in the gap at all, given the error of the correction for the cell's size.", "With the Fermi level at the valence-band top, the formation energy is 14.75 eV at a charge of −3 and 20.08 eV at −4. By these runs those charges are never stable, and in a larger cell the defect may not keep them.", "With the Fermi level less than 0.94 eV above the valence-band top its energy is below zero, so it would form until it had pushed the Fermi level back.", "Only the nearest neighbours are listed, so longer bonds may be left out. HSE06 often makes so wide a gap too narrow, by a few tenths of an eV or, in the widest, by over 2 eV, so levels may lie further from one edge or both than is given, and one just inside the true gap may be missed. The edges' error also passes into the formation energies of charged states, and of those with a shallow or localised carrier."]}, "run_times": {"this_property": ["Our DFT code, r²SCAN single point (8 atoms, 54 k-points): 7 s on 4 vCPUs (AMD EPYC).", "Our DFT code, HSE06 single point with band energies (8 atoms, 45 k-points, bands at 1 k-point): 25 s on 16 vCPUs (AMD EPYC).", "Our DFT code, r²SCAN single point with band energies (8 atoms, 128 k-points, bands at 4 k-points): 10 s on 4 vCPUs (AMD EPYC).", "Our DFT code, r²SCAN DFPT Γ-point phonons, permittivity and Born charges with their ground state (8 atoms, 54 k-points, further k-points of its own for the field's response): 44 s on 16 vCPUs (Intel Xeon).", "pydefect, finite-size charge corrections, 26 runs: 2 to 4 s each on 4 vCPUs, summing to 60 s.", "Its runs, timed or not, include those on the perfect crystal, and any on an element, but not those behind its hull of competing phases."]}}